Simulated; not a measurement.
{"formula": "Pd2Si", "space_group": "P-62m", "property": "sound speeds, the Debye temperature, and rough estimates of the thermal conductivity", "method": {"name": "Christoffel's equation for sound, starting from the crystal as relaxed in r²SCAN+rVV10", "program": "dft", "run_in": "r²SCAN+rVV10", "by_quantity": ["Debye temperature, longitudinal speed of sound, transverse speed of sound: r²SCAN+rVV10, from the elastic constants"], "in_general": "The elastic constants, from strained cells in the ground state's own method, give the speeds and the Debye temperature. Cahill's model gives the conductivity of a glass, and Slack's formula a rough one for the crystal, with no scattering calculated and the anharmonicity guessed from Poisson's ratio. In our test on 51 measured crystals, with r²SCAN's elastic constants, Slack's was typically off by a factor of 2.6, either way. The ground state's own program gives the stresses. Our own scripts fit the elastic constants to them, and apply the published formulas."}, "values": {"longitudinal_sound_speed_of_a_polycrystal_in_km/s": 5.37, "shear_sound_speed_of_a_polycrystal_in_km/s": 2.44, "Debye_mean_of_the_sound_speeds_in_km/s": 2.68, "highest_sound_speed_in_any_direction_in_km/s": 5.78, "lowest_sound_speed_in_any_direction_in_km/s": 1.79, "acoustic_impedance_of_a_polycrystal_in_MRayl": 51.3, "Debye_temperature_from_the_elastic_constants_in_K": 331, "least_lattice_thermal_conductivity_at_300_K_by_Cahill's_model_in_W/(m_K)": 0.87, "lattice_thermal_conductivity_at_300_K_by_Slack's_formula_in_W/(m_K)": null}, "structure": {"cell": {"a": 6.45, "c": 3.49}, "sites": [["Pd", "3f", 0.394, 0, 0], ["Pd", "3g", 0.7356, 0, 0.5], ["Si", "1a", 0, 0, 0], ["Si", "2d", "1/3", "2/3", 0.5]], "relaxed_in": "r²SCAN+rVV10", "starting_structure": "a measured one from the Crystallography Open Database"}, "notes_on_the_results": {"notes": ["Sound, from the elastic constants by the DFT code's r²SCAN+rVV10: in a polycrystal 5.37 km/s lengthwise and 2.44 in shear, from a bulk modulus of 200 GPa, a shear modulus of 56.8 GPa and a density of 9.54 g/cm³. Its acoustic impedance is 51.3 MRayl.", "The three waves' speeds in km/s are 5.28, 3.37 and 2.07 along a; 4.71, 3.37 and 3.37 along c. Over all directions they range from 1.79 to 5.78.", "Debye temperature: 331 K, from a mean speed of 2.68 km/s, which is over the single crystal's directions and weights the slowest waves most.", "Cahill's model gives 0.87 W/(m K) at 300 K for the conductivity that its lattice would have as a glass, which is roughly the least that it could have.", "In r²SCAN+rVV10 it is a metal, whose electrons carry and scatter heat, so Slack's estimate is left out."]}, "run_times": {"this_calculation": ["r²SCAN+rVV10 relaxation in a fixed cell for the elastic constants, 4 runs (9 atoms, 2,299 k-points): from 40 s (4 steps) to 3.0 min (5 steps) on 16 vCPUs (AMD EPYC), summing to 7.5 min."]}}